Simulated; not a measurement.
{"material": "amorphous Al₄₅Ti₃₀Hf₂₅ oxide", "family": "amorphous high-κ oxides", "design": {"base": "Al", "second": "Hf", "second_percent": 25, "third": "Ti", "third_percent": 30, "fourth": null, "fourth_percent": 0, "nitrogen": 0}, "nominal_atomic_percent": {"Al": 16.22, "Hf": 9.01, "O": 63.96, "Ti": 10.81}, "method": "One cell of this glass, which learned potentials quenched from the melt and DFT then relaxed. One cell's values scatter about the glass's. Springs kept the hot anions from pairing. So fast a quench leaves more disorder than a real glass has, and the composition may really crystallise or unmix. VASP then calculated the cells in r²SCAN+rVV10 at one k-point, without spin. A cell counts as relaxed if no force is over 0.15 eV/Å. A learned potential proposes how the ions follow a strain or a field, and directions in which it slides are pinned. That can leave one cell's modulus a fifth too high. The moduli are Voigt's averages, an upper bound. Neighbours are counted within 1.32 times the cation's usual distance to its three nearest anions, and their means are over the cations. The mean bond length averages each kind of bond's median. The formation energy is from the elements' crystals and molecules, whose runs had their own cutoff and k-meshes, with no correction. The electrons' responses are plain r²SCAN's. The spectrum is of independent electrons on a finer mesh, with the empty bands raised by HSE06's shift. Tauc's line is fitted where α is 30,000 to 200,000 per cm, and no gap is given where it ends well below the cells' lowest transitions. The index is at 633 nm, from ε∞ in a finite field, with that spectrum's dispersion.", "check_against_measurements": {"summary": "Against measurements on dense films and bulk glasses of oxides and oxynitrides, this method's mean error, and its root-mean-square error in a change, were: density 1% low and 5% (45 cases); Young's modulus 18% low and 21% (29 cases); index 1% high and 3% (34 cases); dielectric constant κ 3% low and 37% (76 cases); Tauc gap 13% low and 23% (31 cases, and 1 with no value). Over amorphous materials of all sorts, they were 1% high and 2% for 50 bond lengths, and 1% high and 13% for 53 coordination numbers. No formation energy or thermal conductivity was compared.", "properties": {"density": {"bar": "met", "least_change_taken_as_resolved": "12%"}, "Young's modulus": {"bar": "missed, with an error in a change of 21% (23% among films), against a bar of 11% and 64% for predicting no change", "least_change_taken_as_resolved": "26%"}, "refractive index": {"bar": "missed, with an error in a change of 4.1% among films, against a bar of 3.5% and 19% for predicting no change", "least_change_taken_as_resolved": "7%"}, "dielectric constant κ": {"bar": "missed, with an error in a change of 37% (45% among films), against a bar of 15% and 90% for predicting no change", "least_change_taken_as_resolved": "57%"}, "Tauc gap": {"bar": "missed, with an error in a change of 23%, against a bar of 9% and 39% for predicting no change", "least_change_taken_as_resolved": "26%"}, "mean bond length": {"bar": "missed, with an error in a change of 2.7% among films, against a bar of 2% and 22% for predicting no change", "least_change_taken_as_resolved": "4%"}, "mean coordination number": {"bar": "missed, with an error in a change of 13% (15% among films), against a bar of 10% and 69% for predicting no change", "least_change_taken_as_resolved": "17%"}}}, "atoms_in_the_cell": {"Al": 16, "Hf": 9, "O": 64, "Ti": 11}, "density_g_per_cm3": 5.325, "youngs_modulus_gpa": 151.522, "mean_coordination": 5.361, "mean_bond_length_angstrom": 1.928, "formation_energy_ev_per_atom": -3.386, "static_dielectric_constant": 15.653, "refractive_index": 2.036, "tauc_gap_ev": 4.35, "bulk_modulus_gpa": 127.92, "shear_modulus_gpa": 58.162, "electronic_dielectric_constant": 3.999, "hse06_gap_between_levels_at_gamma_ev": 4.44, "failures": [], "structure_from_the_learned_potential": {"cubic_cell_side_angstrom": 10.397, "positions_angstrom": {"Al": [[3.79, 4.824, 9.371], [6.825, 5.508, 5.016], [10.035, 6.124, 4.738], [8.997, 4.901, 10.217], [6.053, 8.545, 6.273], [0.956, 6.993, 2.43], [4.712, 1.972, 8.353], [6.489, 1.149, 2.908], [3.743, 9.696, 7.117], [10.15, 7.728, 9.96], [1.573, 5.365, 0.334], [4.363, 0.003, 4.127], [1.036, 9.895, 8.862], [6.145, 9.538, 1.105], [8.044, 9.568, 8.641], [3.404, 0.046, 10.292]], "Hf": [[3.642, 3.137, 4.768], [1.509, 0.131, 2.159], [6.783, 1.34, 6.219], [0.734, 3.689, 2.522], [4.171, 2.806, 1.11], [0.956, 0.526, 5.756], [4.732, 6.552, 2.097], [5.521, 7.656, 9.494], [8.408, 6.461, 7.375]], "O": [[7.747, 1.3, 4.169], [8.866, 7.808, 0.803], [0.242, 3.348, 7.88], [9.542, 6.236, 9.133], [7.442, 0.445, 1.528], [4.499, 9.138, 0.324], [5.424, 10.133, 2.754], [5.994, 2.844, 7.482], [9.937, 9.574, 5.223], [0.084, 4.41, 0.626], [1.571, 10.012, 0.205], [1.714, 8.567, 2.691], [0.666, 1.907, 1.592], [4.174, 6.378, 0.048], [4.917, 8.459, 7.759], [2.581, 0.049, 4.01], [4.668, 5.473, 7.914], [6.029, 2.571, 2.059], [2.377, 2.087, 6.048], [4.615, 1.403, 9.986], [6.223, 7.69, 1.324], [2.726, 3.107, 3.073], [5.806, 6.882, 5.727], [9.799, 10.337, 2.538], [7.015, 9.848, 5.521], [0.997, 7.039, 0.596], [0.34, 0.75, 7.671], [6.914, 6.199, 9.034], [8.382, 6.436, 5.269], [2.051, 5.407, 8.801], [7.868, 0.75, 7.879], [8.209, 3.741, 9.092], [4.93, 4.6, 2.068], [9.676, 9.283, 9.202], [2.131, 9.407, 6.237], [1.814, 5.43, 2.225], [3.795, 7.302, 3.671], [2.814, 4.038, 0.318], [4.472, 9.222, 5.411], [0.154, 1.823, 4.351], [2.837, 10.283, 8.558], [10.261, 4.354, 4.324], [7.598, 8.288, 7.435], [3.253, 1.01, 1.516], [2.905, 7.111, 6.378], [5.297, 3.881, 9.851], [6.82, 9.247, 9.824], [3.339, 3.112, 8.33], [7.855, 8.489, 3.346], [9.696, 6.503, 2.929], [2.661, 4.593, 6.013], [7.449, 3.978, 4.193], [9.366, 1.546, 9.981], [1.166, 7.01, 4.428], [1.201, 8.063, 8.568], [0.005, 6.222, 6.62], [5.022, 4.588, 5.045], [7.212, 4.961, 6.806], [7.849, 5.196, 1.169], [4.939, 0.681, 7.161], [8.594, 2.492, 6.289], [8.872, 2.913, 2.378], [6.53, 6.031, 3.213], [5.073, 1.616, 4.542]], "Ti": [[9.311, 2.105, 8.277], [4.288, 5.894, 6.211], [6.861, 4.255, 2.422], [8.073, 7.083, 2.146], [8.605, 9.864, 4.103], [1.939, 3.452, 7.283], [9.173, 1.348, 1.414], [6.529, 4.368, 8.499], [2.484, 8.257, 4.527], [9.049, 2.876, 4.557], [1.52, 6.683, 7.529]]}}, "structure_relaxed_by_dft": {"cubic_cell_side_angstrom": 10.382, "positions_angstrom": {"Al": [[3.785, 4.804, 9.359], [6.808, 5.496, 5.007], [10.017, 6.104, 4.735], [8.988, 4.907, 10.189], [6.035, 8.539, 6.262], [0.958, 6.983, 2.44], [4.702, 1.958, 8.339], [6.468, 1.141, 2.915], [3.724, 9.681, 7.109], [10.158, 7.731, 9.944], [1.586, 5.366, 0.338], [4.348, 0.005, 4.122], [1.028, 9.902, 8.847], [6.129, 9.522, 1.105], [8.031, 9.563, 8.629], [3.391, 0.04, 10.288]], "Hf": [[3.641, 3.138, 4.761], [1.497, 0.146, 2.166], [6.768, 1.346, 6.199], [0.727, 3.689, 2.51], [4.183, 2.795, 1.102], [0.955, 0.528, 5.731], [4.732, 6.53, 2.098], [5.519, 7.638, 9.484], [8.392, 6.46, 7.354]], "O": [[7.735, 1.305, 4.16], [8.874, 7.8, 0.799], [0.242, 3.363, 7.863], [9.545, 6.241, 9.109], [7.428, 0.428, 1.54], [4.482, 9.108, 0.327], [5.409, 10.103, 2.755], [5.978, 2.837, 7.466], [9.926, 9.549, 5.213], [0.086, 4.415, 0.616], [1.552, 10.001, 0.21], [1.688, 8.57, 2.723], [0.651, 1.911, 1.576], [4.18, 6.35, 0.053], [4.899, 8.444, 7.75], [2.567, 0.087, 4.017], [4.669, 5.463, 7.906], [6.041, 2.554, 2.037], [2.38, 2.078, 6.039], [4.621, 1.382, 9.971], [6.223, 7.669, 1.316], [2.712, 3.096, 3.078], [5.8, 6.877, 5.716], [9.779, 10.331, 2.534], [6.988, 9.838, 5.501], [1.009, 7.039, 0.608], [0.344, 0.765, 7.651], [6.926, 6.186, 9.017], [8.365, 6.432, 5.26], [2.053, 5.407, 8.809], [7.857, 0.754, 7.859], [8.21, 3.742, 9.062], [4.933, 4.577, 2.085], [9.661, 9.28, 9.184], [2.119, 9.384, 6.228], [1.821, 5.423, 2.23], [3.787, 7.269, 3.675], [2.816, 4.03, 0.331], [4.448, 9.199, 5.4], [0.157, 1.816, 4.325], [2.827, 10.288, 8.547], [10.258, 4.341, 4.332], [7.578, 8.287, 7.421], [3.247, 1.011, 1.515], [2.886, 7.087, 6.385], [5.296, 3.868, 9.842], [6.806, 9.236, 9.809], [3.339, 3.112, 8.33], [7.848, 8.472, 3.332], [9.682, 6.465, 2.924], [2.678, 4.575, 6.011], [7.44, 3.97, 4.187], [9.333, 1.546, 9.961], [1.169, 6.972, 4.424], [1.206, 8.067, 8.562], [0.001, 6.204, 6.611], [5.024, 4.588, 5.036], [7.189, 4.955, 6.789], [7.831, 5.189, 1.148], [4.923, 0.679, 7.129], [8.584, 2.499, 6.278], [8.86, 2.929, 2.372], [6.526, 6.018, 3.207], [5.081, 1.619, 4.522]], "Ti": [[9.283, 2.117, 8.255], [4.283, 5.891, 6.203], [6.863, 4.237, 2.411], [8.066, 7.072, 2.132], [8.592, 9.851, 4.091], [1.936, 3.43, 7.273], [9.148, 1.358, 1.408], [6.519, 4.365, 8.481], [2.481, 8.229, 4.534], [9.036, 2.874, 4.545], [1.503, 6.671, 7.538]]}}, "run_times": ["melt and quench on the learned potential PET-MAD-S 1.6 (with VASP's single points, to correct its pressure), 6 runs (97 to 100 atoms): 4,498 to 7,248 s each on 4 vCPUs (AMD EPYC, Intel Xeon).", "r²SCAN+rVV10 relaxation in VASP, 6 runs (97 to 100 atoms): 236 to 1,334 s each on 16 vCPUs (AMD EPYC, Intel Xeon).", "r²SCAN response to a field in VASP, 4 runs (97 to 100 atoms): 806 to 1,548 s each on 16 vCPUs (AMD EPYC, Intel Xeon).", "r²SCAN+rVV10 force constants in VASP, 4 runs (97 to 100 atoms): 746 to 793 s each on 16 vCPUs (AMD EPYC).", "r²SCAN+rVV10 elastic constants in VASP, 6 runs (97 to 100 atoms): 795 to 1,528 s each on 16 vCPUs (AMD EPYC, Intel Xeon).", "HSE06 levels in VASP, 4 runs (97 to 100 atoms): 131 to 229 s each on 16 vCPUs (AMD EPYC, Intel Xeon).", "r²SCAN optical spectrum in VASP, 4 runs (97 to 100 atoms): 413 to 1,721 s each on 16 vCPUs (AMD EPYC, Intel Xeon)."]}